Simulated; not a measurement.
{"formula": "K5IBr4", "space_group": "I4/mmm", "property": "effective masses", "method": {"name": "r²SCAN+rVV10 without spin–orbit coupling or phonons, as the bare bands' conductivity masses, averaged over each edge's carriers at 300 K", "program": "The DFT code and BoltzTraP2 26.3.1", "known_error": "In our tests against HSE06 with spin–orbit coupling, r²SCAN's mean masses were 8% off for the electrons of 12 semiconductors and 13% off for the holes of nine, which were mostly too light."}, "notes": ["A carrier's mass is the harmonic mean over directions.", "The distance to the next band is the least at one k-point, among the states within 0.1 eV of the edge.", "Spin–orbit coupling on its heavy atoms can change the masses markedly.", "Spin–orbit coupling splits a degenerate valence top, and can make the holes' density-of-states mass lighter.", "Values are capped at 50 mₑ. A heavier mass is only rough, and the interpolation's noise can make it far too light.", "The remaining notes are on the crystal's structure and ground state.", "The gap of a halide in r²SCAN+rVV10 is typically 25 to 35% too narrow, by our tests.", "With spin–orbit coupling a gap in r²SCAN+rVV10 is usually too narrow, so it needn't be nearer the real one than the gap without."], "values": {"electron_mass_mₑ": 0.39, "electron_masses_by_direction_mₑ": {"in the ab plane": 0.39, "along c": 0.4}, "electron_density_of_states_mass_mₑ": 0.38, "effective_density_of_conduction_states_at_300_K_per_cm3": 6e+18, "conduction_bottom_at": "Γ", "distance_to_the_next_conduction_band_eV": 0.6, "hole_mass_mₑ": 2.0, "hole_masses_by_direction_mₑ": {"in the ab plane": 1.3, "along c": "over 50"}, "hole_density_of_states_mass_mₑ": 3.6, "effective_density_of_valence_states_at_300_K_per_cm3": 1.7e+20, "valence_top_at": "Γ", "distance_to_the_next_valence_band_eV": 0.0}, "structure": {"cell": {"a": 4.706, "c": 33.161}, "sites": [["K", "2a", 0, 0, 0], ["K", "4e", 0, 0, 0.2003], ["K", "4e", 0, 0, 0.3961], ["I", "2b", 0, 0, 0.5], ["Br", "4e", 0, 0, 0.1014], ["Br", "4e", 0, 0, 0.2986]], "relaxed_in": "r²SCAN+rVV10", "starting_structure": "a calculated one from the Alexandria database"}, "ground_state": {"method": "r²SCAN+rVV10", "program": "dft", "energy_above_hull_meV_per_atom": 11, "magnetic_order": "none"}, "notes_on_the_results": {"notes": ["Holes, whose edge lies at Γ: 1.32 mₑ in the ab plane and 6600 along c, with a harmonic mean of 1.97. Their density-of-states mass, with all bands and valleys, is 3.56 mₑ. Two bands meet at the edge, to within 5 meV."]}, "run_times": {"this_property": ["r²SCAN+rVV10 single point with band energies, 2 runs (10 atoms, 25 k-points): 6 s (bands at 1 k-point) and 11 s (bands at 30 k-points) on 4 vCPUs (AMD EPYC).", "r²SCAN+rVV10 single point with band energies, 4 runs (10 atoms, 25 k-points): from 7 s (bands at 54 k-points) to 17 s (bands at 320 k-points) on 16 vCPUs (AMD EPYC), summing to 49 s.", "BoltzTraP2, band interpolation and Boltzmann transport (10 atoms, 7 bands, 116 irreducible k-points): 6 s on 4 vCPUs (AMD EPYC).", "Together these used 15 vCPU-minutes."]}}